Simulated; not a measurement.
{"formula": "Pr2O2Te", "space_group": "I4/mmm", "property": "elastic stiffness", "method": {"name": "r²SCAN, from the stresses under strains of about 1% with the atoms relaxed, at 0 K", "program": "our DFT code", "known_error": "In our tests of r²SCAN on semiconductors and insulators without moments, the bulk modulus was typically 6% from the measured one (167 crystals), and the shear modulus 4%, mostly too high (57)."}, "notes": ["The constants are the independent ones, in Voigt's notation, with x along a and y in the plane of a and b.", "The first three moduli are a polycrystal's, as Hill's means of Reuss's and Voigt's bounds, and they give the sound speeds and the Debye temperature. The hydrostatic bulk modulus is a single crystal's, in the limit of zero pressure. The minimum conductivity is Cahill's estimate of what vibrations alone would carry in the same solid fully disordered, at high temperature, and isn't the crystal's.", "An elastically stable crystal can still have unstable vibrations.", "With 4f held in the core, any softening from those electrons' order or their response to a strain is left out. In our tests on 19 such crystals of trivalent lanthanides, eight of them elements, the bulk modulus was typically 4% from the measured one.", "The values leave out spin–orbit coupling.", "The remaining notes are on the crystal's structure and ground state.", "Pr is calculated as trivalent, with its 4f electrons held in the core, so their moment and levels are left out. Its PAW file is pslibrary's, regenerated with an added f projector that was set by agreement with VASP.", "Pr's filled 4f level can really lie above the anions' bands, and narrow the gap greatly.", "The gap in r²SCAN is usually too narrow, unless a real 4f level lies inside it.", "With spin–orbit coupling a gap in r²SCAN is usually too narrow, so it needn't be nearer the real one than the gap without.", "The ground state's values with spin–orbit coupling are our DFT code's without it, plus the changes that VASP finds in r²SCAN, since our DFT code can't add it with our PAW files that hold 4f electrons in the core."], "caution": "The crystal's structure or ground state is in some doubt; see the notes after the results.", "values": {"bulk_modulus_GPa": 76.0, "shear_modulus_GPa": 37.2, "young_modulus_GPa": 95.9, "poisson_ratio": 0.29, "elastically_stable": true, "elastic_constants_GPa": {"C11": 167, "C12": 41.6, "C13": 40.7, "C33": 115, "C44": 21.8, "C66": 52.6}, "density_g_per_cm3": 6.68, "hydrostatic_bulk_modulus_GPa": 74.9, "bulk_modulus_bounds_GPa": [74.9, 77.1], "shear_modulus_bounds_GPa": [33.5, 40.9], "universal_anisotropy_index": 1.1, "bulk_over_shear_modulus": 2.04, "young_moduli_along_x_y_z_GPa": [147, 147, 99.3], "linear_compressibilities_along_x_y_z_per_TPa": [3.61, 3.61, 6.13], "longitudinal_sound_speed_km_per_s": 4.34, "transverse_sound_speed_km_per_s": 2.36, "mean_sound_speed_km_per_s": 2.63, "debye_temperature_K": 280, "minimum_lattice_thermal_conductivity_W_per_m_K": 0.64}, "structure": {"cell": {"a": 4.097, "c": 13.063}, "sites": [["Pr", "4e", 0, 0, 0.3406], ["O", "4d", 0, 0.5, 0.25], ["Te", "2a", 0, 0, 0]], "relaxed_in": "r²SCAN", "starting_structure": "a measured one from the Crystallography Open Database"}, "ground_state": {"method": "r²SCAN", "program": "our DFT code", "energy_above_hull_meV_per_atom": 0, "magnetic_order_without_4f_moments": "none"}, "notes_on_the_results": {"notes": ["The remaining notes are on the crystal's structure and ground state.", "The ground state's band edges weren't searched for again with spin–orbit coupling, so its gap with that may be too wide."]}, "run_times": {"this_property": ["Our DFT code, r²SCAN relaxation in a fixed cell for the elastic constants, 5 runs (5 atoms, 147 k-points): from 6 s (1 step) to 14 s (3 steps) on 4 vCPUs, summing to 52 s."]}}